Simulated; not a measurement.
{"formula": "Ga2Se3", "space_group": "Cc", "property": "surface energy and band edges", "of": {"face": "(0 1 0)", "termination": "half a plane of Ga2Se2, with GaSe at 1.90 Å beneath it as cut"}, "method": {"name": "r²SCAN on a slab, with HSE06 for the band edges that are marked so", "program": "our DFT code", "known_error": "In our tests on ten faces, ionisation energies were on average 0.4 eV off in HSE06 and 0.8 in r²SCAN, and up to 1.1 and 1.7 too low (MgO), and seven faces' affinities 0.3 and 0.4 eV off on average, and up to 0.9 and 1.2; the surface energy is untested."}, "notes": ["The cut leaves half of one plane on each side, and a face that ends in a whole plane can have very different values.", "The cut breaks 14.1 Ga–Se (2.45 to 2.47 Å) bonds per nm², for the two new faces together.", "The slab is bare and stoichiometric. A learned potential (PET-OMat) chose its cut and starting positions, from which r²SCAN relaxed it, with its middle held. A reconstruction may have been missed.", "The remaining notes are on the crystal's structure and ground state.", "The gap in r²SCAN is typically 20 to 30% too narrow, by our tests."], "caution": "Some of these results are doubtful; see the notes after them.", "structure": {"cell": {"a": 6.727, "b": 11.827, "c": 6.695, "beta": 108.64}, "sites": [["Ga", "4a", 0, 0.0852, 0], ["Ga", "4a", 0.0321, 0.2512, 0.5035], ["Se", "4a", 0.1341, 0.4146, 0.3634], ["Se", "4a", 0.145, 0.2566, 0.8899], ["Se", "4a", 0.1619, 0.0781, 0.3851]], "relaxed_in": "r²SCAN", "starting_structure": "a measured one from the Crystallography Open Database", "slab": {"atoms": 40, "thickness_A": 23.7, "surface_cell": {"a": 6.7, "b": 6.73, "gamma": 71.4}}}, "values": {"surface_energy_J_per_m2": 0.46, "ionisation_energy_eV": 6.19, "electron_affinity_eV": 4.57, "ionisation_energy_hse06_eV": 6.54, "electron_affinity_hse06_eV": 4.42, "gap_at_face_eV": 1.62, "tensile_surface_stress_averaged_over_directions_N_per_m": 0.0, "outer_atoms_move_out_from_slab_middle_A": {"Se": -0.18, "Ga": -1.17}}, "ground_state": {"method": "r²SCAN", "program": "our DFT code", "energy_above_hull_meV_per_atom": 0, "magnetic_order": "none"}, "notes_on_the_results": {"notes": ["Relaxing forms new Ga–Se bonds of 2.37 Å in place of severed ones.", "It moves Se atoms by up to 2.0 Å, so the values are of a face that has rearranged, and may no longer end as it was cut.", "Another cut of this face gives 0.38 J/m².", "The remaining notes are on the crystal's structure and ground state.", "Only estimates put some other structures of this formula higher, so one may still be lower. They rest partly on a stored DFT result in VASP's r²SCAN, shifted by a fit to the scale of our DFT code's r²SCAN, and partly on a structure that a learned potential relaxed, and DFT didn't."]}, "run_times": {"this_property": ["The learned potential PET-OMat, screening and relaxations of candidate slabs, 4 runs (at most 128 atoms): from 1.7 min (1 face) to 8.8 min (14 faces) on 16 vCPUs, summing to 15 min.", "Our DFT code, r²SCAN relaxation in a fixed cell, 7 runs (cell with vacuum): from 57 s (30 atoms, 9 k-points, 4 steps) to 10 min (30 atoms, 36 k-points, 4 steps) on 16 vCPUs, summing to 28 min.", "Our DFT code, r²SCAN single point, 8 runs: from 7 s (10 atoms, 54 k-points) to 51 s (30 atoms, 9 k-points, cell with vacuum) on 4 vCPUs (AMD EPYC), summing to 3.0 min.", "Our DFT code, r²SCAN single point, 19 runs: from 11 s (20 atoms, 36 k-points) to 11 min (50 atoms, 63 k-points, cell with vacuum) on 16 vCPUs, summing to 70 min.", "Our DFT code, r²SCAN single point (100 atoms, 35 k-points, cell with vacuum): 29 min on 32 vCPUs (AMD EPYC).", "Our DFT code, r²SCAN single point with band energies, 3 runs (40 atoms, bands at 20 k-points, cell with vacuum): from 94 s (9 k-points) to 25 min (72 k-points) on 16 vCPUs, summing to 29 min.", "Our DFT code, r²SCAN single point with band energies, 2 runs (10 atoms, bands at 1 k-point): 6 s (3×3×3 k-mesh) and 7 s (36 k-points) on 4 vCPUs (AMD EPYC).", "Our DFT code, HSE06 single point with band energies (10 atoms, 36 k-points, bands at 1 k-point): 79 s on 16 vCPUs (Intel Xeon).", "Our DFT code, HSE06 single point, 3 runs (30 atoms, cell with vacuum): from 5.1 min (4 k-points) to 12 min (9 k-points) on 16 vCPUs (AMD EPYC), summing to 24 min.", "Together these used 60 vCPU-hours.", "These runs were for 7 cuts of its faces together."]}}